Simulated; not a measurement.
{"formula": "Na3GeTe3", "space_group": "P2_1/c", "property": "surface energy and band edges", "of": {"face": "(1 0 0)", "termination": "Na, with Te at 1.26 Å beneath it as cut"}, "method": {"name": "r²SCAN+rVV10 on a slab, with HSE06 for the band edges that are marked so", "program": "dft", "known_error": "In our tests on ten faces, ionisation energies were on average 0.4 eV off in HSE06 and 0.8 in r²SCAN, and up to 1.1 and 1.7 too low (MgO), and seven faces' affinities 0.3 and 0.4 eV off on average, and up to 0.9 and 1.2; the surface energy is untested."}, "notes": ["The cut isn't flat, but goes round some atoms.", "The cut breaks 14.1 Na–Te (3.15 to 3.51 Å) bonds per nm², for the two new faces together.", "The slab is bare and stoichiometric. A learned potential (PET-OMat) chose its cut and starting positions, from which r²SCAN+rVV10 relaxed it, with its middle held. A reconstruction may have been missed.", "The values leave out spin–orbit coupling.", "The remaining notes are on the crystal's structure and ground state.", "The gap in r²SCAN+rVV10 is typically 20 to 30% too narrow, by our tests."], "caution": "Some of these results are doubtful; see the notes after them.", "structure": {"cell": {"a": 8.829, "b": 12.828, "c": 8.876, "beta": 119.94}, "sites": [["Na", "4e", 0.0066, 0.1539, 0.0236], ["Na", "4e", 0.232, 0.0606, 0.528], ["Na", "4e", 0.4677, 0.7284, 0.2198], ["Ge", "4e", 0.3471, 0.0096, 0.9647], ["Te", "4e", 0.1586, 0.6244, 0.2282], ["Te", "4e", 0.2501, 0.1987, 0.8641], ["Te", "4e", 0.3413, 0.529, 0.7464]], "relaxed_in": "r²SCAN+rVV10", "starting_structure": "a calculated one from the Materials Project", "slab": {"atoms": 84, "thickness_A": 23.0, "surface_cell": {"a": 8.88, "b": 12.83, "gamma": 90.0}}}, "values": {"surface_energy_J_per_m2": 0.31, "ionisation_energy_eV": 4.46, "electron_affinity_eV": 2.84, "ionisation_energy_hse06_eV": 4.69, "electron_affinity_hse06_eV": 2.63, "gap_at_face_eV": 1.62, "tensile_surface_stress_averaged_over_directions_N_per_m": 0.3, "outer_atoms_move_out_from_slab_middle_A": {"Na": -0.6}}, "ground_state": {"method": "r²SCAN+rVV10", "program": "dft", "energy_above_hull_meV_per_atom": 11, "magnetic_order": "none"}, "notes_on_the_results": {"notes": ["Another cut of this face, which the learned potential puts about as low or lower, wasn't calculated to the end or failed a check.", "The remaining notes are on the crystal's structure and ground state.", "Learned potentials relaxed some other structures of this formula and put them higher, and DFT didn't calculate them, so one may still be lower."]}, "run_times": {"this_property": ["The learned potential PET-OMat, first guess at the structure, which DFT may not use (28 atoms): 12 s on 4 vCPUs (AMD EPYC).", "The learned potential PET-OMat, screening and relaxations of candidate slabs, 3 runs (at most 128 atoms): from 2.9 min (1 face) to 9.2 min (15 faces) on 16 vCPUs, summing to 16 min.", "r²SCAN+rVV10 relaxation in a fixed cell, 8 runs (4 k-points, cell with vacuum): from 19 s (28 atoms, 5 steps) to 1.8 min (56 atoms, 9 steps) on 16 vCPUs (AMD EPYC), summing to 7.1 min.", "r²SCAN+rVV10 relaxation in a fixed cell (56 atoms, 4 k-points, cell with vacuum, 5 steps): 5 s on one H100 GPU.", "r²SCAN+rVV10 single point, 9 runs (cell with vacuum): from 15 s (56 atoms, 2 k-points) to 78 s (56 atoms, 6 k-points) on 16 vCPUs, summing to 5.6 min.", "r²SCAN+rVV10 single point, 6 runs: from 19 s (28 atoms, 18 k-points) to 1.9 min (56 atoms, 6 k-points, cell with vacuum) on 4 vCPUs, summing to 5.5 min.", "r²SCAN+rVV10 single point (56 atoms, 6 k-points, cell with vacuum): 4 s on one H100 GPU.", "r²SCAN+rVV10 single point with band energies, 6 runs: from 11 s (28 atoms, 12 k-points, bands at 1 k-point) to 2.4 min (84 atoms, 6 k-points, bands at 17 k-points, cell with vacuum) on 16 vCPUs (AMD EPYC), summing to 8.7 min.", "HSE06 single point with band energies (28 atoms, 10 k-points, bands at 5 k-points): 29 s on 32 vCPUs (AMD EPYC).", "HSE06 single point, 4 runs (cell with vacuum): from 48 s (28 atoms, 4 k-points) to 1.7 min (56 atoms, 2 k-points) on 16 vCPUs, summing to 5.0 min.", "Together these used 12 vCPU-hours and 9 s of an H100.", "These runs were for 5 cuts of its faces together."]}}